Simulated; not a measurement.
{"formula": "Mg2PdSn", "space_group": "P4/mmm", "property": "Mössbauer parameters", "of": {"nucleus": "119Sn"}, "method": {"name": "r²SCAN", "program": "dft", "known_error": "In our tests its isomer shifts missed 27 measured ones by 0.12 mm/s on average, and its splittings were typically a quarter off, and too large for tin(II)."}, "notes": ["The parameters are for atoms at rest. Velocities are for the γ ray of 23.87 keV. The splitting has the sign of eQVzz, for the excited level's tabulated quadrupole moment Q of −132 mb (Stone, IAEA, INDC(NDS)-0833, 2021).", "The isomer shift is against CaSnO₃ or SnO₂, from the density at the nucleus by a straight line that is fitted to the measured shifts of 27 sites. How well it ranks similar crystals hasn't been tested.", "Spin–orbit coupling is left out, which can move the gradients at and beside Sn. In our tests it moved some heavy elements' by next to nothing, and Bi's in Bi₂Se₃ by over half."], "structure": {"cell": {"a": 3.21, "c": 7.533}, "sites": [["Mg", "2g", 0, 0, 0.2043], ["Pd", "1c", 0.5, 0.5, 0], ["Sn", "1d", 0.5, 0.5, 0.5]], "relaxed_in": "r²SCAN", "starting_structure": "a calculated one from the Alexandria database"}, "values": {"sites": {"Sn": {"isomer_shift_mm_per_s": 2.42, "quadrupole_splitting_mm_per_s": 0.48, "Vzz_1e21_V_per_m2": -5.76, "asymmetry": 0, "Vzz_axis": "along c"}}}, "ground_state": {"method": "r²SCAN", "program": "dft", "energy_above_hull_meV_per_atom": 68, "magnetic_order": "none"}, "notes_on_the_results": {"notes": ["By Löwdin's projections, Sn's valence shell holds 1.72 s and 3.33 p electrons, of which the p orbital along the axis of Vzz holds 1.33 electrons, and the two across it 1.00 each on average. These counts move charge from anions to cations, so they compare only between sites with like neighbours, and to about 0.03 electron. In our tests such counts followed large changes of a gradient, but not always those of about 10%. In a few test crystals an s electron was worth about +3.6 mm/s of shift, and a p electron −0.4."]}, "run_times": {"this_property": ["r²SCAN single point with electric field gradients (4 atoms, 12,500 k-points): 14 s on 16 vCPUs (AMD EPYC).", "r²SCAN single point with electric field gradients (4 atoms, 5,054 k-points): 21 s on 4 vCPUs (AMD EPYC).", "r²SCAN single point (4 atoms, 2,700 k-points): 18 s on 4 vCPUs (AMD EPYC).", "Together these used 6.3 vCPU-minutes."]}}